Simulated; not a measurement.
{"formula": "Rb2NbO2F3", "space_group": "Pnma", "property": "refractive index and optical absorption", "method": {"name": "r²SCAN by independent particles, moved to HSE06's gap, without excitons, local fields, phonons or spin–orbit coupling", "program": "dft", "known_error": "In our tests on 54 crystals with direct gaps over 1.2 eV, it missed the refractive index measured below the gap by 3% on average, while Abbe numbers were about a quarter too high, and absorption near the edge was often only half the measured."}, "notes": ["The onsets share the error of HSE06's gap. In our tests on 35 oxides of early transition metals to which it gave over 4 eV, HSE06's gap was always wider than the measured one, mostly an edge of absorption, by 1.0 eV on average.", "Coordinates of k are in the reciprocal axes of the conventional cell.", "The remaining notes are on the crystal's structure and ground state.", "In a wide-gap oxide of Ti, V, Nb, Ta, Mo or W, the gap in r²SCAN is typically 0 to 15% below the measured edge of absorption, by our tests."], "values": {"refractive_index_at_long_wavelengths": 1.67, "electronic_permittivity": 2.78, "refractive_index_at_589_nm": 1.69, "refractive_index_at_589_nm_by_polarisation": {"along a": 1.64, "along b": 1.7, "along c": 1.74}, "birefringence_at_long_wavelengths": 0.092, "birefringence_at_589_nm": 0.102, "abbe_number": 37, "onset_of_direct_absorption_at_1_per_μm_eV": 4.7, "onset_above_band_gap_eV": 0.0, "onset_of_direct_absorption_at_10_per_μm_eV": 5.02, "direct_absorption_at_589_nm_per_μm": 0, "efficiency_of_an_ideal_solar_cell_0.5_μm_thick_by_direct_absorption_percent": 0.0}, "structure": {"cell": {"a": 7.752, "b": 5.808, "c": 12.349}, "sites": [["Rb", "4c", 0.0092, 0.25, 0.2351], ["Rb", "4c", 0.1408, 0.25, 0.5819], ["Nb", "4c", 0.1302, 0.25, 0.9343], ["O", "4a", 0, 0, 0], ["O", "4c", 0.0292, 0.25, 0.8062], ["F", "4c", 0.2843, 0.25, 0.0821], ["F", "8d", 0.1883, 0.5171, 0.3919]], "relaxed_in": "r²SCAN", "starting_structure": "a guess, made by putting other elements into another crystal's structure, and relaxing or resizing it with learned potentials"}, "ground_state": {"method": "r²SCAN", "program": "dft", "energy_above_hull_meV_per_atom": 0, "magnetic_order": "none"}, "notes_on_the_results": {"notes": ["Every transition is moved up by 1.07 eV, which makes the least direct gap 4.70 eV, as in HSE06. That is also its band gap.", "The transition across r²SCAN's least direct gap, at the zone-boundary point k = (0.5, 0, 0.5), is weak: its Kane energy 2|p|²/m is 0.13 eV, as a mean over polarisations (0.00 along a, 0.40 along b and 0.00 along c). Several states lie at each end, and the Kane energy is summed over those at one end. The first transition at that point whose mean Kane energy is 1 eV or more lies 0.32 eV higher.", "Some polarisation reaches 1 per μm at 4.70 eV, and at 6.15 eV all of them do, a spread of 1.44 eV. By axis, it is first reached at 5.49 eV along a, 4.70 eV along b and 6.06 eV along c. In between, the strongest absorption falls back to 1.1 per μm, at 4.95 eV.", "Up to 12 eV, the mean ε₂, smoothed by 0.1 eV, has 7 peaks, of which the lowest in energy and the most prominent are 1.1 at 5.1 eV, 4.8 at 6.3 eV, 3.5 at 8.2 eV and 3.3 at 10.8 eV."]}, "run_times": {"this_property": ["HSE06 single point with band energies (32 atoms, 18 k-points, bands at 8 k-points): 78 s on 16 vCPUs (Intel Xeon).", "r²SCAN single point with independent-particle optics (32 atoms, 36 k-points, 18-point k-mesh for the optics, 259 bands, k·p interpolation between the k-points): 72 s on 4 vCPUs (AMD EPYC).", "r²SCAN single point with independent-particle optics (32 atoms, 36 k-points, 1 k-point for the optics, 81 empty bands): 26 s on 4 vCPUs (AMD EPYC).", "Together these used 27 vCPU-minutes."]}}